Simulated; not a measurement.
{"series": "infrared bands: on AlN(10-10), with one OH on each top Al and one H on each top N: HfL₄ binds at O–H and loses L as HL", "what_changes": "the ligand L", "about": "These values are gathered from the members' own records, and the series may have further members that aren't given here. A pair of members is compared in the methods that have both. The methods disagree on it if two put it in opposite orders, each by more than any stated margin, and it's otherwise too close to tell if one is within that margin. Signs are counted likewise. A percentage is null where the mean size is within the margin. Agreement between methods doesn't show that they're right.", "quantities": [{"quantity": "the harmonic wavenumber of the mean O–H stretch of hydrogen-bonded OH on A and M, after the step, in cm⁻¹", "methods_and_checks": ["Plane-wave PAW DFT on slabs in VASP 6.6.1, with each method's force constants at its own minimum, for the atoms around the named group alone. In the quantity's name, M stands for an added group's central atom, A for one of the face's own atoms other than C, N, O or a chalcogen, and Hal for a halogen. A mean is over r²SCAN+rVV10's modes of that motion, by our code's assignment, whatever their phase or intensity, so neither it nor a highest mode need be where a member's band peaks. The other methods' modes are matched to those. Anharmonicity, which these values lack, lowers a stretch of H by about 4%, or more if it's hydrogen-bonded. Against 31 measured bands of groups on semiconductors, r²SCAN+rVV10's wavenumbers (with anharmonicity for stretches of H, and otherwise harmonic) are a median 0.6% off, or 12 cm⁻¹, with 12 too high. 30 are within 6%, and the worst is 7% off. Of 23 differences of 20 cm⁻¹ or more between like bands, 23 have the right sign, and their median error is 30%. That passed our marks, which were a median of 2.5%, nine in ten within 6%, four signs in five, and differences to 50%."], "members": [{"member": "Cl", "note": "Here it's the mean O–H stretch of hydrogen-bonded OH on Al and Hf.", "r²SCAN+rVV10": 3468.0, "rev-vdW-DF2": 3308.0, "PBEsol": 3203.0, "HSE06-D3(BJ)": 3535.0}, {"member": "NMe₂", "note": "Here it's the mean O–H stretch of hydrogen-bonded OH on Al and Hf. Its own record lists a doubt.", "r²SCAN+rVV10": 3530.0, "rev-vdW-DF2": 3387.0, "PBEsol": 3343.0}], "agreement": {"margin": 10.0, "all methods": {"on_each_member's_sign": {"agree": 2, "disagree": 0}, "on_each_pair's_order": {"agree": 1, "disagree": 0}}, "rev-vdW-DF2 against r²SCAN+rVV10": {"on_each_member's_sign": {"agree": 2, "disagree": 0}, "on_each_pair's_order": {"agree": 1, "disagree": 0}, "mean_difference": -152.0, "mean_absolute_difference_as_percent_of_the_mean_size": 4.3, "mean_absolute_difference_in_changes_between_members_as_percent_of_their_mean_size": 27.4}, "PBEsol against r²SCAN+rVV10": {"on_each_member's_sign": {"agree": 2, "disagree": 0}, "on_each_pair's_order": {"agree": 1, "disagree": 0}, "mean_difference": -226.0, "mean_absolute_difference_as_percent_of_the_mean_size": 6.5, "mean_absolute_difference_in_changes_between_members_as_percent_of_their_mean_size": 125.8}}}, {"quantity": "the harmonic wavenumber of the highest heavy-atom stretch of O on A and M, after the step, in cm⁻¹", "methods_and_checks": ["Plane-wave PAW DFT on slabs in VASP 6.6.1, with each method's force constants at its own minimum, for the atoms around the named group alone. In the quantity's name, M stands for an added group's central atom, A for one of the face's own atoms other than C, N, O or a chalcogen, and Hal for a halogen. A mean is over r²SCAN+rVV10's modes of that motion, by our code's assignment, whatever their phase or intensity, so neither it nor a highest mode need be where a member's band peaks. The other methods' modes are matched to those. Anharmonicity, which these values lack, lowers a stretch of H by about 4%, or more if it's hydrogen-bonded. Against 31 measured bands of groups on semiconductors, r²SCAN+rVV10's wavenumbers (with anharmonicity for stretches of H, and otherwise harmonic) are a median 0.6% off, or 12 cm⁻¹, with 12 too high. 30 are within 6%, and the worst is 7% off. Of 23 differences of 20 cm⁻¹ or more between like bands, 23 have the right sign, and their median error is 30%. That passed our marks, which were a median of 2.5%, nine in ten within 6%, four signs in five, and differences to 50%."], "members": [{"member": "Cl", "note": "Here it's the highest heavy-atom stretch of O on Al and Hf.", "r²SCAN+rVV10": 931.0, "rev-vdW-DF2": 898.0, "PBEsol": 900.0, "HSE06-D3(BJ)": 938.0}, {"member": "NMe₂", "note": "Here it's the highest heavy-atom stretch of O on Al and Hf. Its own record lists a doubt.", "r²SCAN+rVV10": 901.0, "rev-vdW-DF2": 864.0, "PBEsol": 867.0}], "agreement": {"margin": 10.0, "all methods": {"on_each_member's_sign": {"agree": 2, "disagree": 0}, "on_each_pair's_order": {"agree": 1, "disagree": 0}}, "rev-vdW-DF2 against r²SCAN+rVV10": {"on_each_member's_sign": {"agree": 2, "disagree": 0}, "on_each_pair's_order": {"agree": 1, "disagree": 0}, "mean_difference": -35.0, "mean_absolute_difference_as_percent_of_the_mean_size": 3.8, "mean_absolute_difference_in_changes_between_members_as_percent_of_their_mean_size": 13.3}, "PBEsol against r²SCAN+rVV10": {"on_each_member's_sign": {"agree": 2, "disagree": 0}, "on_each_pair's_order": {"agree": 1, "disagree": 0}, "mean_difference": -32.5, "mean_absolute_difference_as_percent_of_the_mean_size": 3.5, "mean_absolute_difference_in_changes_between_members_as_percent_of_their_mean_size": 10.0}}}, {"quantity": "the harmonic wavenumber of the highest heavy-atom stretch of OH on A and M, after the step, in cm⁻¹", "methods_and_checks": ["Plane-wave PAW DFT on slabs in VASP 6.6.1, with each method's force constants at its own minimum, for the atoms around the named group alone. In the quantity's name, M stands for an added group's central atom, A for one of the face's own atoms other than C, N, O or a chalcogen, and Hal for a halogen. A mean is over r²SCAN+rVV10's modes of that motion, by our code's assignment, whatever their phase or intensity, so neither it nor a highest mode need be where a member's band peaks. The other methods' modes are matched to those. Anharmonicity, which these values lack, lowers a stretch of H by about 4%, or more if it's hydrogen-bonded. Against 31 measured bands of groups on semiconductors, r²SCAN+rVV10's wavenumbers (with anharmonicity for stretches of H, and otherwise harmonic) are a median 0.6% off, or 12 cm⁻¹, with 12 too high. 30 are within 6%, and the worst is 7% off. Of 23 differences of 20 cm⁻¹ or more between like bands, 23 have the right sign, and their median error is 30%. That passed our marks, which were a median of 2.5%, nine in ten within 6%, four signs in five, and differences to 50%."], "members": [{"member": "Cl", "note": "Here it's the highest heavy-atom stretch of OH on Al and Hf.", "r²SCAN+rVV10": 716.0, "rev-vdW-DF2": 691.0, "PBEsol": 698.0, "HSE06-D3(BJ)": 721.0}, {"member": "NMe₂", "note": "Here it's the highest heavy-atom stretch of OH on Al and Hf. Its own record lists a doubt.", "r²SCAN+rVV10": 756.0, "rev-vdW-DF2": 726.0, "PBEsol": 724.0}], "agreement": {"margin": 10.0, "all methods": {"on_each_member's_sign": {"agree": 2, "disagree": 0}, "on_each_pair's_order": {"agree": 1, "disagree": 0}}, "rev-vdW-DF2 against r²SCAN+rVV10": {"on_each_member's_sign": {"agree": 2, "disagree": 0}, "on_each_pair's_order": {"agree": 1, "disagree": 0}, "mean_difference": -27.5, "mean_absolute_difference_as_percent_of_the_mean_size": 3.7, "mean_absolute_difference_in_changes_between_members_as_percent_of_their_mean_size": 12.5}, "PBEsol against r²SCAN+rVV10": {"on_each_member's_sign": {"agree": 2, "disagree": 0}, "on_each_pair's_order": {"agree": 1, "disagree": 0}, "mean_difference": -25.0, "mean_absolute_difference_as_percent_of_the_mean_size": 3.4, "mean_absolute_difference_in_changes_between_members_as_percent_of_their_mean_size": 35.0}}}, {"quantity": "the harmonic wavenumber of the highest heavy-atom stretch of OH on A, after the step, in cm⁻¹", "methods_and_checks": ["Plane-wave PAW DFT on slabs in VASP 6.6.1, with each method's force constants at its own minimum, for the atoms around the named group alone. In the quantity's name, M stands for an added group's central atom, A for one of the face's own atoms other than C, N, O or a chalcogen, and Hal for a halogen. A mean is over r²SCAN+rVV10's modes of that motion, by our code's assignment, whatever their phase or intensity, so neither it nor a highest mode need be where a member's band peaks. The other methods' modes are matched to those. Anharmonicity, which these values lack, lowers a stretch of H by about 4%, or more if it's hydrogen-bonded. Against 31 measured bands of groups on semiconductors, r²SCAN+rVV10's wavenumbers (with anharmonicity for stretches of H, and otherwise harmonic) are a median 0.6% off, or 12 cm⁻¹, with 12 too high. 30 are within 6%, and the worst is 7% off. Of 23 differences of 20 cm⁻¹ or more between like bands, 23 have the right sign, and their median error is 30%. That passed our marks, which were a median of 2.5%, nine in ten within 6%, four signs in five, and differences to 50%."], "members": [{"member": "Cl", "note": "Here it's the highest heavy-atom stretch of OH on Al.", "r²SCAN+rVV10": 825.0, "rev-vdW-DF2": 795.0, "PBEsol": 793.0, "HSE06-D3(BJ)": 830.0}, {"member": "NMe₂", "note": "Here it's the highest heavy-atom stretch of OH on Al. Its own record lists a doubt.", "r²SCAN+rVV10": 792.0, "rev-vdW-DF2": 761.0, "PBEsol": 756.0}], "agreement": {"margin": 10.0, "all methods": {"on_each_member's_sign": {"agree": 2, "disagree": 0}, "on_each_pair's_order": {"agree": 1, "disagree": 0}}, "rev-vdW-DF2 against r²SCAN+rVV10": {"on_each_member's_sign": {"agree": 2, "disagree": 0}, "on_each_pair's_order": {"agree": 1, "disagree": 0}, "mean_difference": -30.5, "mean_absolute_difference_as_percent_of_the_mean_size": 3.8, "mean_absolute_difference_in_changes_between_members_as_percent_of_their_mean_size": 3.0}, "PBEsol against r²SCAN+rVV10": {"on_each_member's_sign": {"agree": 2, "disagree": 0}, "on_each_pair's_order": {"agree": 1, "disagree": 0}, "mean_difference": -34.0, "mean_absolute_difference_as_percent_of_the_mean_size": 4.2, "mean_absolute_difference_in_changes_between_members_as_percent_of_their_mean_size": 12.1}}}]}